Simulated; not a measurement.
{"material": "amorphous Si₀.₉Mg₀.₁O₁.₉ on 4H-SiC", "family": "amorphous insulators on GaN and silicon carbide", "design": {"channel": "4H-SiC", "host": "Si", "guest": "Mg", "share": 0.1, "nitrogen": 0}, "what": "one cell of amorphous Si₀.₉Mg₀.₁O₁.₉", "formula": "Mg4O76Si36", "method": "Quenched from the melt with the learned potential PET-MAD, which also gave the vibrations, and relaxed with its cell in r²SCAN (our DFT code). The gap with vibrations is from one snapshot, so its difference from the gap at rest is noisy. A gap is at Γ. It passes over one filled level for every 20 anions, and up to as many empty ones that are spread over fewer than ten atoms. The optical permittivity is from r²SCAN in VASP.", "check_against_measurements": {"summary": "Barriers for holes were compared with 18 photoemission values from three groups, mostly of simple oxides on GaN. A change of insulator within one group's values was 0.63 eV off, against 1.03 eV for predicting no change, but among the metal oxides alone it was hardly better than predicting no change. Barriers for electrons failed the same check (1.6 eV off, no better than no change), and oxynitrides, the interface's own dipole and the other properties are unchecked.", "properties": {"barrier for holes": {"bar": "missed, with an error in a change of 0.63 eV, where 0.5 was allowed and predicting no change gives 1.03", "least_change_taken_as_resolved": "0.65 eV"}}, "failed": {"barrier for electrons": "an error in a change of 1.63 eV, against a bar of 0.50 and 1.60 for predicting no change"}}, "known_limit": "Against 12 measured cases on GaN and SiC, ten of this method's conduction edges were within about 0.8 eV, as often high as low. MgO's was about 3 eV too low, and that of an oxide of Al and Ti 1.5 eV too high. So a change in the barrier for electrons between insulators was no better than predicting none.", "caveats": ["By our own rule, a cell is partly crystallised if its cations' strongest Bragg peak is over half a perfect crystal's. Glassy ones have 0.15 to 0.4 of it, and some lie between.", "The hybrid's gaps of these glasses can miss those of real films by about 2 eV either way. Silica's is 9.9 eV against a measured 8.9 (Afanas'ev and Stesmans, 2000), and MgO's barriers on GaN are 2.3 eV for holes and 0.1 for electrons, against a measured 1.2 and 2.8 (Supardan and colleagues, 2019)."], "quench_ps": 13.8, "partly_crystallised": false, "density_g_cm3": 2.327, "optical_permittivity_zz": 2.233, "gap_ev": {"r2scan": 4.642, "hse06": 5.74, "dielectric_dependent_pbe0": 8.521, "dielectric_dependent_pbe0_with_vibrations": 8.365}, "cations": {"Mg": {"anions_around": 4.5, "median_bond_angstrom": 2.014}, "Si": {"anions_around": 4.0, "median_bond_angstrom": 1.621}}, "largest_force_left_ev_angstrom": 0.02, "structure_from_learned_potential": {"lattice_angstrom": [[11.868, 0.0, 0.0], [0.0, 11.868, 0.0], [0.0, 0.0, 11.868]], "sites_fractional": [["O", 0.7515, 0.0877, 0.9442], ["O", 0.5826, 0.9553, 0.8708], ["O", 0.4106, 0.4978, 0.3759], ["O", 0.1986, 0.4668, 0.3296], ["O", 0.5278, 0.0087, 0.526], ["O", 0.5961, 0.1078, 0.7157], ["O", 0.284, 0.5946, 0.6143], ["Si", 0.9272, 0.6132, 0.4765], ["O", 0.6916, 0.1262, 0.2155], ["O", 0.1347, 0.9077, 0.4645], ["O", 0.7037, 0.4182, 0.7053], ["O", 0.515, 0.7169, 0.4906], ["O", 0.5521, 0.374, 0.5355], ["O", 0.3117, 0.5994, 0.198], ["Si", 0.2474, 0.5609, 0.7365], ["O", 0.2116, 0.6602, 0.8251], ["Si", 0.274, 0.7337, 0.9224], ["Si", 0.2162, 0.9698, 0.5559], ["O", 0.84, 0.6028, 0.3676], ["O", 0.3115, 0.2873, 0.8373], ["O", 0.8317, 0.9722, 0.177], ["Si", 0.5705, 0.267, 0.4528], ["Si", 0.4319, 0.0517, 0.4342], ["Si", 0.8913, 0.8306, 0.8724], ["Si", 0.5527, 0.6986, 0.6189], ["O", 0.7738, 0.3058, 0.1567], ["Si", 0.3237, 0.488, 0.2772], ["O", 0.1078, 0.2135, 0.4626], ["O", 0.3685, 0.6799, 0.0029], ["Si", 0.9176, 0.8689, 0.2158], ["Si", 0.0578, 0.371, 0.7579], ["Si", 0.0466, 0.8255, 0.0044], ["O", 0.9392, 0.9148, 0.5702], ["O", 0.6357, 0.9586, 0.0829], ["O", 0.4841, 0.7454, 0.1942], ["O", 0.1907, 0.2224, 0.2567], ["Mg", 0.5166, 0.8278, 0.3295], ["O", 0.7955, 0.2593, 0.8126], ["O", 0.799, 0.5753, 0.8059], ["O", 0.7915, 0.4278, 0.9489], ["Si", 0.8675, 0.021, 0.6146], ["O", 0.9315, 0.134, 0.5725], ["Si", 0.8, 0.6649, 0.7023], ["O", 0.1422, 0.47, 0.7344], ["O", 0.174, 0.3742, 0.0851], ["Mg", 0.8709, 0.1447, 0.18], ["O", 0.0182, 0.5126, 0.4614], ["O", 0.8271, 0.5308, 0.1371], ["O", 0.9303, 0.415, 0.7635], ["Si", 0.835, 0.1352, 0.8457], ["Si", 0.2047, 0.2446, 0.1249], ["Si", 0.8854, 0.6108, 0.2382], ["Mg", 0.8957, 0.583, 0.9373], ["O", 0.6609, 0.9067, 0.306], ["O", 0.9597, 0.1368, 0.9023], ["O", 0.0158, 0.3508, 0.3132], ["O", 0.5333, 0.5593, 0.6398], ["Si", 0.5757, 0.4289, 0.6581], ["O", 0.9821, 0.1377, 0.2877], ["O", 0.0744, 0.2626, 0.6802], ["Si", 0.0645, 0.1673, 0.5822], ["Si", 0.6288, 0.0746, 0.5847], ["O", 0.8693, 0.7408, 0.1989], ["O", 0.56, 0.3065, 0.13], ["O", 0.363, 0.3847, 0.1888], ["O", 0.1357, 0.059, 0.6247], ["Si", 0.691, 0.983, 0.2054], ["Si", 0.0072, 0.8625, 0.4637], ["O", 0.197, 0.1151, 0.8805], ["O", 0.4376, 0.1181, 0.8903], ["O", 0.7746, 0.8697, 0.9271], ["O", 0.418, 0.9834, 0.723], ["O", 0.465, 0.7658, 0.7003], ["Si", 0.7987, 0.4019, 0.8035], ["O", 0.5028, 0.3632, 0.7524], ["Si", 0.367, 0.8576, 0.7251], ["O", 0.8588, 0.6081, 0.5931], ["Si", 0.0717, 0.2255, 0.3305], ["O", 0.5049, 0.536, 0.1122], ["O", 0.4631, 0.189, 0.4194], ["Si", 0.6843, 0.9672, 0.9576], ["O", 0.3111, 0.1988, 0.0514], ["O", 0.9419, 0.7355, 0.9668], ["O", 0.8755, 0.7707, 0.7529], ["O", 0.0971, 0.1741, 0.0655], ["O", 0.4489, 0.3837, 0.9692], ["Si", 0.0659, 0.4745, 0.3378], ["O", 0.3249, 0.8398, 0.8533], ["O", 0.9554, 0.3513, 0.0729], ["Si", 0.3183, 0.176, 0.9154], ["O", 0.3108, 0.0469, 0.4993], ["Si", 0.0663, 0.4048, 0.0107], ["O", 0.6808, 0.7188, 0.6637], ["O", 0.7411, 0.9991, 0.5736], ["O", 0.8513, 0.037, 0.7512], ["O", 0.0415, 0.5242, 0.9645], ["O", 0.021, 0.8786, 0.1265], ["Si", 0.4212, 0.6496, 0.1295], ["Si", 0.6532, 0.2602, 0.2137], ["Si", 0.4674, 0.4055, 0.1017], ["Si", 0.0844, 0.1719, 0.9306], ["O", 0.9994, 0.7279, 0.4735], ["Mg", 0.4009, 0.5845, 0.5049], ["O", 0.9513, 0.8932, 0.3432], ["O", 0.6602, 0.1901, 0.5209], ["O", 0.6344, 0.3079, 0.3378], ["O", 0.1716, 0.7818, 0.0016], ["O", 0.0144, 0.5644, 0.2444], ["O", 0.0031, 0.9081, 0.8993], ["Si", 0.5088, 0.0444, 0.7998], ["Si", 0.4044, 0.3876, 0.8425], ["O", 0.4337, 0.9711, 0.3302], ["O", 0.0817, 0.315, 0.893], ["Si", 0.8304, 0.4045, 0.0798], ["O", 0.2652, 0.8681, 0.6343], ["O", 0.3475, 0.5033, 0.8102]]}, "structure_after_r2scan": {"lattice_angstrom": [[12.047, 0.217, 0.012], [0.217, 11.915, -0.1], [0.012, -0.1, 11.558]], "sites_fractional": [["O", 0.8012, 0.0829, 0.9752], ["O", 0.6291, 0.9928, 0.863], ["O", 0.3999, 0.4867, 0.4006], ["O", 0.1951, 0.4558, 0.3359], ["O", 0.5256, 0.0056, 0.5173], ["O", 0.5872, 0.1232, 0.6965], ["O", 0.2595, 0.6152, 0.6079], ["Si", 0.9284, 0.6141, 0.4812], ["O", 0.688, 0.1308, 0.2138], ["O", 0.1436, 0.8964, 0.4774], ["O", 0.7138, 0.4149, 0.7076], ["O", 0.5049, 0.7217, 0.4895], ["O", 0.554, 0.3624, 0.549], ["O", 0.3123, 0.5956, 0.2193], ["Si", 0.233, 0.5687, 0.7303], ["O", 0.2117, 0.6606, 0.8351], ["Si", 0.2769, 0.7319, 0.9329], ["Si", 0.2167, 0.971, 0.5677], ["O", 0.8434, 0.6091, 0.3685], ["O", 0.3276, 0.2861, 0.8228], ["O", 0.8245, 0.9659, 0.1919], ["Si", 0.5592, 0.2666, 0.449], ["Si", 0.4218, 0.0561, 0.4361], ["Si", 0.9007, 0.8324, 0.8637], ["Si", 0.5546, 0.6983, 0.6161], ["O", 0.7631, 0.3118, 0.1545], ["Si", 0.3205, 0.48, 0.2935], ["O", 0.087, 0.1878, 0.4522], ["O", 0.3639, 0.6674, 0.0151], ["Si", 0.9196, 0.8665, 0.2163], ["Si", 0.0548, 0.3776, 0.7522], ["Si", 0.051, 0.8277, 0.9987], ["O", 0.9441, 0.9197, 0.5672], ["O", 0.6417, 0.9648, 0.0832], ["O", 0.4755, 0.7431, 0.2063], ["O", 0.183, 0.2059, 0.2515], ["Mg", 0.5076, 0.8373, 0.336], ["O", 0.7952, 0.2407, 0.8194], ["O", 0.7873, 0.613, 0.8166], ["O", 0.7823, 0.4256, 0.9442], ["Si", 0.8641, 0.0179, 0.618], ["O", 0.9221, 0.1366, 0.5933], ["Si", 0.795, 0.6825, 0.702], ["O", 0.1261, 0.4838, 0.7316], ["O", 0.1622, 0.3663, 0.0921], ["Mg", 0.8585, 0.134, 0.1531], ["O", 0.0138, 0.5066, 0.4656], ["O", 0.829, 0.5301, 0.1348], ["O", 0.9241, 0.4075, 0.7698], ["Si", 0.8558, 0.1234, 0.8505], ["Si", 0.2004, 0.2353, 0.1191], ["Si", 0.89, 0.6092, 0.2367], ["Mg", 0.8881, 0.5889, 0.9388], ["O", 0.6466, 0.9168, 0.3149], ["O", 0.9873, 0.1365, 0.8591], ["O", 0.0141, 0.3448, 0.3111], ["O", 0.5497, 0.5606, 0.6369], ["Si", 0.5847, 0.431, 0.6649], ["O", 0.9712, 0.1381, 0.2603], ["O", 0.0758, 0.2744, 0.6641], ["Si", 0.054, 0.1643, 0.583], ["Si", 0.6269, 0.0736, 0.5685], ["O", 0.8788, 0.7381, 0.1938], ["O", 0.5546, 0.3026, 0.1115], ["O", 0.3635, 0.3801, 0.1999], ["O", 0.1278, 0.0594, 0.632], ["Si", 0.6869, 0.9872, 0.2142], ["Si", 0.0176, 0.8561, 0.4677], ["O", 0.2181, 0.1175, 0.8609], ["O", 0.4523, 0.1213, 0.8917], ["O", 0.791, 0.8668, 0.9385], ["O", 0.4486, 0.9659, 0.7377], ["O", 0.4617, 0.7504, 0.707], ["Si", 0.7988, 0.377, 0.8072], ["O", 0.5205, 0.3811, 0.7745], ["Si", 0.3779, 0.8548, 0.7395], ["O", 0.8568, 0.6115, 0.5973], ["Si", 0.06, 0.2141, 0.3177], ["O", 0.5035, 0.5304, 0.1297], ["O", 0.4498, 0.1929, 0.4275], ["Si", 0.7117, 0.9743, 0.9671], ["O", 0.3126, 0.2025, 0.0457], ["O", 0.9589, 0.7341, 0.9518], ["O", 0.8748, 0.7891, 0.7361], ["O", 0.1038, 0.166, 0.0465], ["O", 0.417, 0.4054, 0.9751], ["Si", 0.0642, 0.4654, 0.3401], ["O", 0.3346, 0.8349, 0.8692], ["O", 0.946, 0.3381, 0.0618], ["Si", 0.3313, 0.1794, 0.907], ["O", 0.3076, 0.0491, 0.5124], ["Si", 0.058, 0.3971, 0.0119], ["O", 0.6786, 0.7347, 0.6504], ["O", 0.7413, 0.9994, 0.5709], ["O", 0.8447, 0.0203, 0.7598], ["O", 0.0279, 0.5168, 0.9706], ["O", 0.0128, 0.8856, 0.1193], ["Si", 0.4172, 0.6437, 0.1455], ["Si", 0.6448, 0.2637, 0.2058], ["Si", 0.4597, 0.4055, 0.1062], ["Si", 0.1027, 0.1718, 0.9083], ["O", 0.0044, 0.7231, 0.4805], ["Mg", 0.3845, 0.6059, 0.5064], ["O", 0.9674, 0.8865, 0.3424], ["O", 0.657, 0.1789, 0.4905], ["O", 0.6081, 0.3156, 0.3288], ["O", 0.1765, 0.7892, 0.0115], ["O", 0.0154, 0.5555, 0.2437], ["O", 0.0092, 0.9096, 0.8908], ["Si", 0.5277, 0.0532, 0.7963], ["Si", 0.4023, 0.3957, 0.8384], ["O", 0.4174, 0.9787, 0.326], ["O", 0.0915, 0.3167, 0.8849], ["Si", 0.8256, 0.4028, 0.0771], ["O", 0.2737, 0.8804, 0.6544], ["O", 0.3389, 0.4974, 0.7795]]}, "run_times": ["r²SCAN and HSE06 on the channel's crystal in our DFT code (8 atoms): 8 s on 16 vCPUs (Intel Xeon).", "melt, quench and vibrations of the glass with PET-MAD, 6 runs (116 atoms): 1,085 to 1,237 s each on 4 vCPUs (Intel Xeon).", "r²SCAN relaxation of the glass in our DFT code, 6 runs (116 atoms): 180 to 485 s each on 16 vCPUs (AMD EPYC, Intel Xeon).", "levels of the glass in our DFT code, once with HSE06 and twice with dielectric-dependent PBE0, 6 runs (116 atoms): 208 to 313 s each on 16 vCPUs (AMD EPYC).", "melt and quench of the insulator on the channel with PET-MAD, 10 runs (290 atoms): 781 to 7,022 s each on 16 vCPUs (AMD EPYC, Intel Xeon).", "r²SCAN relaxation of the stack in our DFT code, 10 runs (386 atoms): 155 to 644 s each on 16 vCPUs (AMD EPYC, Intel Xeon)."]}